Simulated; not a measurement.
{"material": "amorphous Nb₀.₉Al₀.₁O₂.₄ on 4H-SiC", "family": "amorphous insulators on GaN and silicon carbide", "design": {"channel": "4H-SiC", "host": "Nb", "guest": "Al", "share": 0.1, "nitrogen": 0}, "what": "one cell of amorphous Nb₀.₉Al₀.₁O₂.₄", "formula": "Al3Nb27O72", "method": "Quenched from the melt with the learned potential PET-MAD, which also gave the vibrations, and relaxed with its cell in r²SCAN (our DFT code). The gap with vibrations is from one snapshot, so its difference from the gap at rest is noisy. A gap is at Γ. It passes over one filled level for every 20 anions, and up to as many empty ones that are spread over fewer than ten atoms. Our DFT code is version 0.2.0, and VASP is version 6.6.1, in our patched build r10. PET-MAD gives forces in two ways, as the gradient of its energy and by a quicker direct prediction, which needn't agree with it. This cell was quenched with the gradient, and the glasses in the method's own check against measurements with the direct forces. The optical permittivity is from r²SCAN in VASP.", "check_against_measurements": {"summary": "Barriers for holes were compared with 18 photoemission values from three groups, mostly of simple oxides on GaN. A change of insulator within one group's values was 0.63 eV off, against 1.03 eV for predicting no change, but among the metal oxides alone it was hardly better than predicting no change. Barriers for electrons failed the same check (1.6 eV off, no better than no change), and oxynitrides, the interface's own dipole and the other properties are unchecked.", "properties": {"barrier for holes": {"bar": "missed, with an error in a change of 0.63 eV, where 0.5 was allowed and predicting no change gives 1.03", "least_change_taken_as_resolved": "0.65 eV"}}, "failed": {"barrier for electrons": "an error in a change of 1.63 eV, against a bar of 0.50 and 1.60 for predicting no change"}}, "known_limit": "Against 12 measured cases on GaN and SiC, ten of this method's conduction edges were within about 0.8 eV, as often high as low. MgO's was about 3 eV too low, and that of an oxide of Al and Ti 1.5 eV too high. So a change in the barrier for electrons between insulators was no better than predicting none.", "caveats": ["By our own rule, a cell is partly crystallised if its cations' strongest Bragg peak is over half a perfect crystal's. Glassy ones have 0.15 to 0.4 of it, and some lie between.", "The hybrid's gaps of these glasses can miss those of real films by about 2 eV either way. Silica's is 9.9 eV against a measured 8.9 (Afanas'ev and Stesmans, 2000), and MgO's barriers on GaN are 2.3 eV for holes and 0.1 for electrons, against a measured 1.2 and 2.8 (Supardan and colleagues, 2019)."], "quench_ps": 13.8, "partly_crystallised": false, "density_g_cm3": 3.682, "optical_permittivity_zz": 3.993, "gap_ev": {"r2scan": 3.402, "hse06": 4.421, "dielectric_dependent_pbe0": 5.187, "dielectric_dependent_pbe0_with_vibrations": 4.713}, "cations": {"Al": {"anions_around": 4.0, "median_bond_angstrom": 1.755}, "Nb": {"anions_around": 5.37, "median_bond_angstrom": 1.942}}, "largest_force_left_ev_angstrom": 0.037, "structure_from_learned_potential": {"lattice_angstrom": [[11.912, 0.0, 0.0], [0.0, 11.912, 0.0], [0.0, 0.0, 11.912]], "sites_fractional": [["O", 0.6535, 0.9787, 0.2039], ["Nb", 0.1287, 0.3887, 0.355], ["Nb", 0.1621, 0.0814, 0.5257], ["Nb", 0.8461, 0.2942, 0.9742], ["O", 0.7929, 0.2797, 0.2896], ["O", 0.9289, 0.332, 0.0978], ["O", 0.2587, 0.6002, 0.9724], ["Nb", 0.6199, 0.9046, 0.5686], ["Nb", 0.9643, 0.7868, 0.768], ["O", 0.2722, 0.3654, 0.1032], ["O", 0.608, 0.5096, 0.6049], ["O", 0.6402, 0.1883, 0.8101], ["Nb", 0.7813, 0.9424, 0.2975], ["Nb", 0.1833, 0.8019, 0.4842], ["O", 0.8388, 0.8064, 0.3512], ["O", 0.7396, 0.7884, 0.557], ["O", 0.6274, 0.8659, 0.7339], ["O", 0.0319, 0.9972, 0.9673], ["Nb", 0.078, 0.5372, 0.6201], ["O", 0.1509, 0.4015, 0.6706], ["Nb", 0.1379, 0.8832, 0.0204], ["Al", 0.9411, 0.0267, 0.6472], ["O", 0.2095, 0.0706, 0.3797], ["O", 0.3036, 0.4183, 0.8403], ["O", 0.5008, 0.8298, 0.9466], ["O", 0.6949, 0.3062, 0.0079], ["O", 0.2705, 0.8939, 0.9475], ["O", 0.8554, 0.4374, 0.9022], ["O", 0.7187, 0.7171, 0.9237], ["Nb", 0.7005, 0.1789, 0.6569], ["O", 0.185, 0.9356, 0.1575], ["O", 0.697, 0.9704, 0.9616], ["Nb", 0.309, 0.9867, 0.271], ["O", 0.4486, 0.9891, 0.3295], ["O", 0.821, 0.0898, 0.6987], ["O", 0.6963, 0.9596, 0.4255], ["O", 0.2806, 0.355, 0.3382], ["Nb", 0.0668, 0.1466, 0.8677], ["O", 0.1981, 0.6742, 0.5648], ["O", 0.4406, 0.0486, 0.8945], ["O", 0.1177, 0.5003, 0.4678], ["O", 0.0033, 0.0892, 0.5251], ["Nb", 0.0932, 0.3301, 0.1106], ["O", 0.8862, 0.0596, 0.3167], ["O", 0.7216, 0.4079, 0.4438], ["O", 0.2686, 0.8482, 0.3557], ["Nb", 0.8553, 0.9754, 0.9947], ["O", 0.4144, 0.2387, 0.7734], ["O", 0.6753, 0.4495, 0.1877], ["Al", 0.406, 0.9361, 0.9832], ["O", 0.6065, 0.0601, 0.6113], ["O", 0.7662, 0.5786, 0.7205], ["Nb", 0.5287, 0.0802, 0.1989], ["O", 0.9507, 0.2459, 0.8484], ["O", 0.764, 0.3381, 0.6616], ["O", 0.006, 0.2983, 0.4224], ["O", 0.9403, 0.4686, 0.6159], ["O", 0.0907, 0.4636, 0.2281], ["O", 0.2394, 0.1956, 0.5939], ["Nb", 0.6368, 0.3481, 0.3039], ["O", 0.0375, 0.7958, 0.4433], ["O", 0.1108, 0.2065, 0.0179], ["O", 0.0501, 0.0512, 0.7426], ["O", 0.6548, 0.5137, 0.9463], ["O", 0.1103, 0.2523, 0.2393], ["Nb", 0.5125, 0.4021, 0.5477], ["Nb", 0.1006, 0.6049, 0.9293], ["Nb", 0.784, 0.576, 0.8691], ["O", 0.0962, 0.8138, 0.8266], ["O", 0.9283, 0.8812, 0.6332], ["O", 0.1969, 0.9356, 0.5759], ["Nb", 0.8776, 0.747, 0.5021], ["O", 0.4596, 0.532, 0.0451], ["O", 0.3675, 0.4026, 0.6079], ["Nb", 0.8817, 0.2035, 0.3899], ["O", 0.5908, 0.1941, 0.297], ["Nb", 0.6402, 0.845, 0.8851], ["O", 0.9769, 0.6814, 0.6374], ["O", 0.3619, 0.1531, 0.2227], ["Nb", 0.5832, 0.4243, 0.0556], ["O", 0.5135, 0.412, 0.3913], ["O", 0.1935, 0.2124, 0.8129], ["Nb", 0.277, 0.3162, 0.7127], ["O", 0.5427, 0.1426, 0.0603], ["O", 0.934, 0.654, 0.876], ["O", 0.7848, 0.1837, 0.5036], ["O", 0.4949, 0.3513, 0.1891], ["O", 0.4705, 0.3356, 0.9661], ["O", 0.0873, 0.7346, 0.0355], ["Nb", 0.3327, 0.4623, 0.9863], ["O", 0.1225, 0.5839, 0.7779], ["O", 0.4084, 0.9661, 0.1279], ["O", 0.5693, 0.2676, 0.5818], ["Nb", 0.7725, 0.4708, 0.5798], ["Nb", 0.5049, 0.1892, 0.8904], ["Al", 0.3568, 0.3008, 0.2214], ["O", 0.0826, 0.4664, 0.9909], ["O", 0.8676, 0.8782, 0.86], ["O", 0.8396, 0.6018, 0.481], ["O", 0.8604, 0.9131, 0.1321], ["O", 0.8531, 0.1302, 0.0038], ["O", 0.4917, 0.8517, 0.5311]]}, "structure_after_r2scan": {"lattice_angstrom": [[11.969, -0.336, 0.202], [-0.336, 11.994, 0.249], [0.202, 0.249, 11.772]], "sites_fractional": [["O", 0.6628, 0.9738, 0.1953], ["Nb", 0.1202, 0.3976, 0.3627], ["Nb", 0.1605, 0.0822, 0.5486], ["Nb", 0.8303, 0.2922, 0.9528], ["O", 0.8358, 0.2844, 0.2991], ["O", 0.8983, 0.3242, 0.087], ["O", 0.2486, 0.5965, 0.9788], ["Nb", 0.6224, 0.8937, 0.5608], ["Nb", 0.9712, 0.7819, 0.7733], ["O", 0.246, 0.3689, 0.0952], ["O", 0.6245, 0.4957, 0.597], ["O", 0.6373, 0.1751, 0.7996], ["Nb", 0.7972, 0.9402, 0.2907], ["Nb", 0.1912, 0.8129, 0.4934], ["O", 0.8546, 0.8146, 0.3549], ["O", 0.7463, 0.7901, 0.5602], ["O", 0.6086, 0.8584, 0.7316], ["O", 0.0335, 0.0035, 0.9661], ["Nb", 0.0953, 0.5423, 0.6256], ["O", 0.1723, 0.4175, 0.6665], ["Nb", 0.1281, 0.8905, 0.03], ["Al", 0.9389, 0.0256, 0.6542], ["O", 0.2095, 0.0741, 0.4013], ["O", 0.3176, 0.4311, 0.8311], ["O", 0.484, 0.8246, 0.9594], ["O", 0.6751, 0.2953, 0.9802], ["O", 0.2641, 0.9003, 0.9604], ["O", 0.8494, 0.4387, 0.8934], ["O", 0.7066, 0.7168, 0.9122], ["Nb", 0.7047, 0.1668, 0.6474], ["O", 0.1744, 0.9441, 0.1671], ["O", 0.6925, 0.9574, 0.9533], ["Nb", 0.2969, 0.0109, 0.2656], ["O", 0.4413, 0.0416, 0.327], ["O", 0.8178, 0.0801, 0.7032], ["O", 0.6995, 0.9521, 0.4138], ["O", 0.2636, 0.3525, 0.3346], ["Nb", 0.0572, 0.1592, 0.8699], ["O", 0.2054, 0.6779, 0.5707], ["O", 0.4406, 0.0477, 0.8983], ["O", 0.1207, 0.5142, 0.4612], ["O", 0.002, 0.0825, 0.5217], ["Nb", 0.0565, 0.3344, 0.1175], ["O", 0.9003, 0.058, 0.3108], ["O", 0.757, 0.4083, 0.444], ["O", 0.2757, 0.8656, 0.3645], ["Nb", 0.8492, 0.9715, 0.9839], ["O", 0.4169, 0.2423, 0.7735], ["O", 0.6827, 0.419, 0.1734], ["Al", 0.4018, 0.9353, 0.9942], ["O", 0.6115, 0.0485, 0.5997], ["O", 0.7694, 0.5748, 0.7201], ["Nb", 0.5479, 0.0693, 0.2016], ["O", 0.9499, 0.2578, 0.8344], ["O", 0.7717, 0.3281, 0.6637], ["O", 0.0203, 0.2995, 0.4607], ["O", 0.953, 0.4725, 0.6242], ["O", 0.0797, 0.4631, 0.2275], ["O", 0.2417, 0.2, 0.6069], ["Nb", 0.685, 0.3366, 0.3082], ["O", 0.0484, 0.8048, 0.4478], ["O", 0.0858, 0.2188, 0.0228], ["O", 0.0543, 0.0711, 0.7333], ["O", 0.6492, 0.5047, 0.9471], ["O", 0.0551, 0.254, 0.2551], ["Nb", 0.531, 0.3916, 0.5347], ["Nb", 0.0923, 0.6124, 0.9414], ["Nb", 0.7747, 0.5753, 0.8711], ["O", 0.1008, 0.8116, 0.8348], ["O", 0.9338, 0.8815, 0.639], ["O", 0.1986, 0.9362, 0.5938], ["Nb", 0.8884, 0.7537, 0.5105], ["O", 0.4582, 0.5243, 0.0376], ["O", 0.3832, 0.396, 0.5922], ["Nb", 0.9169, 0.1954, 0.3962], ["O", 0.6232, 0.1938, 0.2783], ["Nb", 0.6209, 0.8364, 0.8838], ["O", 0.9855, 0.6876, 0.6434], ["O", 0.2968, 0.1572, 0.204], ["Nb", 0.5637, 0.4028, 0.0579], ["O", 0.5512, 0.3967, 0.3768], ["O", 0.1903, 0.2279, 0.8233], ["Nb", 0.2934, 0.3194, 0.7131], ["O", 0.5406, 0.1409, 0.0614], ["O", 0.9257, 0.6578, 0.8888], ["O", 0.7992, 0.1765, 0.4983], ["O", 0.4637, 0.3454, 0.1782], ["O", 0.459, 0.3252, 0.9622], ["O", 0.081, 0.739, 0.0481], ["Nb", 0.3264, 0.4664, 0.9816], ["O", 0.1147, 0.5865, 0.7896], ["O", 0.4089, 0.9675, 0.1388], ["O", 0.5811, 0.2577, 0.5743], ["Nb", 0.792, 0.4653, 0.5853], ["Nb", 0.5105, 0.1876, 0.8932], ["Al", 0.3236, 0.3021, 0.2094], ["O", 0.0536, 0.4755, 0.0043], ["O", 0.8795, 0.8832, 0.8575], ["O", 0.8524, 0.6096, 0.4877], ["O", 0.8607, 0.907, 0.1255], ["O", 0.8513, 0.1256, 0.9815], ["O", 0.4984, 0.8337, 0.5187]]}, "run_times": ["r²SCAN and HSE06 on the channel's crystal in our DFT code (8 atoms): 8 s on 16 vCPUs (Intel Xeon).", "melt and quench of the insulator on the channel with PET-MAD, 10 runs (275 atoms): 995 to 2,035 s each on 16 vCPUs (AMD EPYC).", "r²SCAN relaxation of the stack in our DFT code, 10 runs (371 atoms): 245 to 726 s each on 16 vCPUs (AMD EPYC, Intel Xeon).", "melt, quench and vibrations of the glass with PET-MAD, on its energy's gradient, 6 runs (102 atoms): 2,949 to 3,103 s each on 4 vCPUs (AMD EPYC).", "r²SCAN relaxation of the glass in our DFT code, 6 runs (102 atoms): 189 to 676 s each on 16 vCPUs (AMD EPYC, Intel Xeon).", "levels of the glass in our DFT code, once with HSE06 and twice with dielectric-dependent PBE0, 6 runs (102 atoms): 336 to 571 s each on 16 vCPUs (AMD EPYC, Intel Xeon)."]}